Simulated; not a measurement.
{"formula": "C2H8B2F6LiNO", "space_group": "Cmcm", "property": "infrared spectrum", "method": {"name": "r²SCAN+rVV10, from the harmonic vibrations at Γ and the Born charges, with the response to a field in r²SCAN", "program": "dft", "known_error": "In our tests of r²SCAN on 200 measured infrared and Raman lines of 41 crystals, half of the frequencies were within 1.6% and nine in ten within 7%, soft ones worst, but no intensity was compared with a measurement."}, "notes": ["By symmetry, the optical modes are 18Ag + 16B1g + 11B2g + 15B3g, seen in Raman spectra alone; 16B1u + 19B2u + 16B3u, seen in infrared spectra alone; and 12Au, seen in neither.", "Only a few kinds of bond are examined in naming a mode's motion, so it may also stretch others.", "The lines are at their harmonic, transverse frequencies. Stability away from Γ wasn't calculated. Intensities are areas, averaged over directions and for a mole of the formula as it's written. A relative one has the largest as 100, and is null where symmetry forbids the line. Brackets give the direction of the field that is absorbed. Only the main shares of the kinetic energy are given.", "Harmonic stretches of bonds to H lie several per cent above the real ones.", "The remaining notes are on the crystal's structure and ground state.", "The gap in r²SCAN+rVV10 is typically 20 to 30% too narrow, by our tests."], "caution": "Some of these results are doubtful; see the notes after them.", "values": {"infrared_active_lines": 51, "strongest_line_cm-1": 913, "its_intensity_km_per_mol": 904, "total_intensity_km_per_mol": 6333, "highest_polar_longitudinal_frequency_cm-1": 3725, "lines": [{"frequency_cm-1": 54, "symmetry": "B3u (∥ a)", "relative_intensity": 0, "raman_active": false, "kinetic_energy": "F 68%", "motion": "turns C₂H₆B₂NF₆ groups"}, {"frequency_cm-1": 75, "symmetry": "Au", "relative_intensity": null, "raman_active": false, "kinetic_energy": "F 81%", "motion": "turns C₂H₆B₂NF₆ groups"}, {"frequency_cm-1": 76, "symmetry": "B1g", "relative_intensity": null, "raman_active": true, "kinetic_energy": "F 59%, C 20%"}, {"frequency_cm-1": 83, "symmetry": "B1u (∥ c)", "relative_intensity": 0, "raman_active": false, "kinetic_energy": "F 41%, C 36%", "motion": "turns C₂H₆B₂NF₆ groups"}, {"frequency_cm-1": 84, "symmetry": "B2g", "relative_intensity": null, "raman_active": true, "kinetic_energy": "F 73%", "motion": "turns C₂H₆B₂NF₆ groups"}, {"frequency_cm-1": 84, "symmetry": "B3g", "relative_intensity": null, "raman_active": true, "kinetic_energy": "C 45%, F 33%, H 17%", "motion": "turns C₂H₆B₂NF₆ groups"}, {"frequency_cm-1": 93, "symmetry": "Ag", "relative_intensity": null, "raman_active": true, "kinetic_energy": "F 57%, C 16%", "motion": "shifts C₂H₆B₂NF₆ groups"}, {"frequency_cm-1": 100, "symmetry": "B3g", "relative_intensity": null, "raman_active": true, "kinetic_energy": "F 75%", "motion": "shifts C₂H₆B₂NF₆ groups"}, {"frequency_cm-1": 103, "symmetry": "B2g", "relative_intensity": null, "raman_active": true, "kinetic_energy": "F 97%", "motion": "bends C₂H₆B₂NF₆ groups"}, {"frequency_cm-1": 115, "symmetry": "Au", "relative_intensity": null, "raman_active": false, "kinetic_energy": "F 83%", "motion": "bends C₂H₆B₂NF₆ groups"}, {"frequency_cm-1": 120, "symmetry": "B1g", "relative_intensity": null, "raman_active": true, "kinetic_energy": "F 77%"}, {"frequency_cm-1": 134, "symmetry": "B3g", "relative_intensity": null, "raman_active": true, "kinetic_energy": "F 74%, C 17%", "motion": "bends C₂H₆B₂NF₆ groups"}, {"frequency_cm-1": 136, "symmetry": "B1u (∥ c)", "relative_intensity": 4, "raman_active": false, "kinetic_energy": "F 55%, C 16%", "motion": "bends C₂H₆B₂NF₆ groups"}, {"frequency_cm-1": 167, "symmetry": "B2u (∥ b)", "relative_intensity": 0, "raman_active": false, "kinetic_energy": "F 50%, O 23%", "motion": "bends C₂H₆B₂NF₆ groups"}, {"frequency_cm-1": 184, "symmetry": "Au", "relative_intensity": null, "raman_active": false, "kinetic_energy": "H 72%, F 20%", "motion": "bends C₂H₆B₂NF₆ groups"}, {"frequency_cm-1": 187, "symmetry": "B2g", "relative_intensity": null, "raman_active": true, "kinetic_energy": "H 80%, F 16%", "motion": "bends C₂H₆B₂NF₆ groups"}, {"frequency_cm-1": 189, "symmetry": "Ag", "relative_intensity": null, "raman_active": true, "kinetic_energy": "F 77%", "motion": "bends C₂H₆B₂NF₆ groups"}, {"frequency_cm-1": 193, "symmetry": "B1u (∥ c)", "relative_intensity": 3, "raman_active": false, "kinetic_energy": "O 38%, F 34%"}, {"frequency_cm-1": 216, "symmetry": "B1g", "relative_intensity": null, "raman_active": true, "kinetic_energy": "O 55%, H 25%, F 19%", "motion": "shifts H₂O groups"}, {"frequency_cm-1": 224, "symmetry": "B3g", "relative_intensity": null, "raman_active": true, "kinetic_energy": "O 44%, F 32%"}, {"frequency_cm-1": 225, "symmetry": "B2u (∥ b)", "relative_intensity": 3, "raman_active": false, "kinetic_energy": "F 48%, O 37%"}, {"frequency_cm-1": 232, "symmetry": "B3u (∥ a)", "relative_intensity": 4, "raman_active": false, "kinetic_energy": "O 59%, F 26%", "motion": "shifts H₂O groups"}, {"frequency_cm-1": 237, "symmetry": "B1u (∥ c)", "relative_intensity": 1, "raman_active": false, "kinetic_energy": "F 61%, C 20%", "motion": "bends C₂H₆B₂NF₆ groups"}, {"frequency_cm-1": 244, "symmetry": "B2g", "relative_intensity": null, "raman_active": true, "kinetic_energy": "F 53%, C 24%, H 20%", "motion": "bends C₂H₆B₂NF₆ groups"}, {"frequency_cm-1": 249, "symmetry": "Au", "relative_intensity": null, "raman_active": false, "kinetic_energy": "F 55%, C 17%", "motion": "bends C₂H₆B₂NF₆ groups"}, {"frequency_cm-1": 249, "symmetry": "B3u (∥ a)", "relative_intensity": 0, "raman_active": false, "kinetic_energy": "H 95%", "motion": "bends C₂H₆B₂NF₆ groups"}, {"frequency_cm-1": 251, "symmetry": "Ag", "relative_intensity": null, "raman_active": true, "kinetic_energy": "O 64%, F 28%", "motion": "shifts H₂O groups"}, {"frequency_cm-1": 253, "symmetry": "B3g", "relative_intensity": null, "raman_active": true, "kinetic_energy": "O 43%, F 36%"}, {"frequency_cm-1": 253, "symmetry": "B1g", "relative_intensity": null, "raman_active": true, "kinetic_energy": "H 85%", "motion": "bends C₂H₆B₂NF₆ groups"}, {"frequency_cm-1": 274, "symmetry": "B1g", "relative_intensity": null, "raman_active": true, "kinetic_energy": "F 74%", "motion": "bends C₂H₆B₂NF₆ groups"}, {"frequency_cm-1": 275, "symmetry": "B3u (∥ a)", "relative_intensity": 2, "raman_active": false, "kinetic_energy": "F 73%", "motion": "bends C₂H₆B₂NF₆ groups"}, {"frequency_cm-1": 295, "symmetry": "Au", "relative_intensity": null, "raman_active": false, "kinetic_energy": "Li 35%, C 24%, H 23%", "motion": "bends C₂H₆B₂NF₆ groups"}, {"frequency_cm-1": 306, "symmetry": "B2u (∥ b)", "relative_intensity": 0, "raman_active": false, "kinetic_energy": "F 81%", "motion": "bends C₂H₆B₂NF₆ groups"}, {"frequency_cm-1": 308, "symmetry": "Ag", "relative_intensity": null, "raman_active": true, "kinetic_energy": "F 74%", "motion": "bends C₂H₆B₂NF₆ groups"}, {"frequency_cm-1": 308, "symmetry": "B1g", "relative_intensity": null, "raman_active": true, "kinetic_energy": "C 42%, F 34%, H 21%", "motion": "bends C₂H₆B₂NF₆ groups"}, {"frequency_cm-1": 312, "symmetry": "B3u (∥ a)", "relative_intensity": 0, "raman_active": false, "kinetic_energy": "F 36%, C 32%, H 17%", "motion": "bends C₂H₆B₂NF₆ groups"}, {"frequency_cm-1": 320, "symmetry": "B2g", "relative_intensity": null, "raman_active": true, "kinetic_energy": "F 51%, C 29%, H 19%", "motion": "bends C₂H₆B₂NF₆ groups"}, {"frequency_cm-1": 327, "symmetry": "B3u (∥ a)", "relative_intensity": 7, "raman_active": false, "kinetic_energy": "Li 58%, H 19%"}, {"frequency_cm-1": 329, "symmetry": "Au", "relative_intensity": null, "raman_active": false, "kinetic_energy": "Li 39%, F 36%", "motion": "bends C₂H₆B₂NF₆ groups"}, {"frequency_cm-1": 331, "symmetry": "B1u (∥ c)", "relative_intensity": 1, "raman_active": false, "kinetic_energy": "Li 70%, O 17%"}, {"frequency_cm-1": 344, "symmetry": "B2u (∥ b)", "relative_intensity": 2, "raman_active": false, "kinetic_energy": "C 41%, F 37%, H 21%", "motion": "bends C₂H₆B₂NF₆ groups"}, {"frequency_cm-1": 347, "symmetry": "Ag", "relative_intensity": null, "raman_active": true, "kinetic_energy": "F 40%, C 37%, H 19%", "motion": "bends C₂H₆B₂NF₆ groups"}, {"frequency_cm-1": 357, "symmetry": "B1u (∥ c)", "relative_intensity": 29, "raman_active": false, "kinetic_energy": "Li 78%"}, {"frequency_cm-1": 400, "symmetry": "B2u (∥ b)", "relative_intensity": 17, "raman_active": false, "kinetic_energy": "Li 82%"}, {"frequency_cm-1": 406, "symmetry": "B3g", "relative_intensity": null, "raman_active": true, "kinetic_energy": "F 65%, C 18%", "motion": "bends C₂H₆B₂NF₆ groups"}, {"frequency_cm-1": 409, "symmetry": "B1u (∥ c)", "relative_intensity": 0, "raman_active": false, "kinetic_energy": "F 53%, C 18%", "motion": "bends C₂H₆B₂NF₆ groups"}, {"frequency_cm-1": 423, "symmetry": "B2u (∥ b)", "relative_intensity": 16, "raman_active": false, "kinetic_energy": "Li 73%"}, {"frequency_cm-1": 459, "symmetry": "Ag", "relative_intensity": null, "raman_active": true, "kinetic_energy": "F 58%, C 15%", "motion": "bends C₂H₆B₂NF₆ groups"}, {"frequency_cm-1": 462, "symmetry": "B1g", "relative_intensity": null, "raman_active": true, "kinetic_energy": "F 69%, H 18%", "motion": "bends C₂H₆B₂NF₆ groups"}, {"frequency_cm-1": 470, "symmetry": "B3u (∥ a)", "relative_intensity": 0, "raman_active": false, "kinetic_energy": "F 86%", "motion": "bends C₂H₆B₂NF₆ groups"}, {"frequency_cm-1": 480, "symmetry": "B2u (∥ b)", "relative_intensity": 0, "raman_active": false, "kinetic_energy": "F 38%, Li 22%", "motion": "bends C₂H₆B₂NF₆ groups"}, {"frequency_cm-1": 486, "symmetry": "B1g", "relative_intensity": null, "raman_active": true, "kinetic_energy": "H 70%, F 20%", "motion": "turns H₂O groups"}, {"frequency_cm-1": 492, "symmetry": "B2g", "relative_intensity": null, "raman_active": true, "kinetic_energy": "F 90%", "motion": "bends C₂H₆B₂NF₆ groups"}, {"frequency_cm-1": 496, "symmetry": "Au", "relative_intensity": null, "raman_active": false, "kinetic_energy": "F 86%", "motion": "bends C₂H₆B₂NF₆ groups"}, {"frequency_cm-1": 518, "symmetry": "B3u (∥ a)", "relative_intensity": 7, "raman_active": false, "kinetic_energy": "H 69%", "motion": "turns H₂O groups"}, {"frequency_cm-1": 532, "symmetry": "B1u (∥ c)", "relative_intensity": 0, "raman_active": false, "kinetic_energy": "F 63%, C 18%", "motion": "bends C₂H₆B₂NF₆ groups"}, {"frequency_cm-1": 535, "symmetry": "B3g", "relative_intensity": null, "raman_active": true, "kinetic_energy": "F 65%, C 18%", "motion": "bends C₂H₆B₂NF₆ groups"}, {"frequency_cm-1": 568, "symmetry": "Ag", "relative_intensity": null, "raman_active": true, "kinetic_energy": "F 48%, C 25%", "motion": "bends C₂H₆B₂NF₆ groups"}, {"frequency_cm-1": 568, "symmetry": "B2u (∥ b)", "relative_intensity": 0, "raman_active": false, "kinetic_energy": "F 48%, C 24%", "motion": "bends C₂H₆B₂NF₆ groups"}, {"frequency_cm-1": 602, "symmetry": "B1g", "relative_intensity": null, "raman_active": true, "kinetic_energy": "F 56%, N 18%, B 18%", "motion": "bends C₂H₆B₂NF₆ groups"}, {"frequency_cm-1": 609, "symmetry": "B3u (∥ a)", "relative_intensity": 10, "raman_active": false, "kinetic_energy": "F 54%, N 18%", "motion": "bends C₂H₆B₂NF₆ groups"}, {"frequency_cm-1": 634, "symmetry": "B2g", "relative_intensity": null, "raman_active": true, "kinetic_energy": "H 99%", "motion": "turns H₂O groups"}, {"frequency_cm-1": 649, "symmetry": "B3g", "relative_intensity": null, "raman_active": true, "kinetic_energy": "H 89%", "motion": "turns H₂O groups"}, {"frequency_cm-1": 652, "symmetry": "Au", "relative_intensity": null, "raman_active": false, "kinetic_energy": "H 91%", "motion": "turns H₂O groups"}, {"frequency_cm-1": 664, "symmetry": "B1u (∥ c)", "relative_intensity": 68, "raman_active": false, "kinetic_energy": "H 83%", "motion": "turns H₂O groups"}, {"frequency_cm-1": 689, "symmetry": "B2u (∥ b)", "relative_intensity": 0, "raman_active": false, "kinetic_energy": "F 78%", "motion": "stretches B–N symmetrically"}, {"frequency_cm-1": 691, "symmetry": "Ag", "relative_intensity": null, "raman_active": true, "kinetic_energy": "F 76%", "motion": "stretches B–N symmetrically"}, {"frequency_cm-1": 787, "symmetry": "B1g", "relative_intensity": null, "raman_active": true, "kinetic_energy": "F 43%, N 37%, H 18%", "motion": "stretches B–N antisymmetrically"}, {"frequency_cm-1": 789, "symmetry": "B3u (∥ a)", "relative_intensity": 1, "raman_active": false, "kinetic_energy": "F 43%, N 38%, H 17%", "motion": "stretches B–N antisymmetrically"}, {"frequency_cm-1": 911, "symmetry": "B1g", "relative_intensity": null, "raman_active": true, "kinetic_energy": "B 69%, F 23%", "motion": "stretches B–F symmetrically"}, {"frequency_cm-1": 913, "symmetry": "B3u (∥ a)", "relative_intensity": 100, "raman_active": false, "kinetic_energy": "B 68%, F 23%", "motion": "stretches B–F symmetrically"}, {"frequency_cm-1": 930, "symmetry": "Ag", "relative_intensity": null, "raman_active": true, "kinetic_energy": "C 37%, N 35%, H 23%", "motion": "stretches C–N symmetrically"}, {"frequency_cm-1": 933, "symmetry": "B2u (∥ b)", "relative_intensity": 0, "raman_active": false, "kinetic_energy": "C 37%, N 36%, H 23%", "motion": "stretches C–N symmetrically"}, {"frequency_cm-1": 1012, "symmetry": "Ag", "relative_intensity": null, "raman_active": true, "kinetic_energy": "B 73%, F 23%", "motion": "stretches B–F symmetrically"}, {"frequency_cm-1": 1021, "symmetry": "B1u (∥ c)", "relative_intensity": 1, "raman_active": false, "kinetic_energy": "H 37%, C 32%, N 29%"}, {"frequency_cm-1": 1022, "symmetry": "B2u (∥ b)", "relative_intensity": 39, "raman_active": false, "kinetic_energy": "B 74%, F 21%", "motion": "stretches B–F symmetrically"}, {"frequency_cm-1": 1022, "symmetry": "B3g", "relative_intensity": null, "raman_active": true, "kinetic_energy": "H 33%, C 33%, N 28%", "motion": "stretches C–N antisymmetrically"}, {"frequency_cm-1": 1060, "symmetry": "B2g", "relative_intensity": null, "raman_active": true, "kinetic_energy": "B 72%, F 18%", "motion": "stretches B–F antisymmetrically"}, {"frequency_cm-1": 1062, "symmetry": "B1g", "relative_intensity": null, "raman_active": true, "kinetic_energy": "B 77%, F 20%", "motion": "stretches B–F antisymmetrically"}, {"frequency_cm-1": 1077, "symmetry": "B1u (∥ c)", "relative_intensity": 67, "raman_active": false, "kinetic_energy": "B 62%, F 17%", "motion": "stretches B–F antisymmetrically"}, {"frequency_cm-1": 1077, "symmetry": "B3u (∥ a)", "relative_intensity": 34, "raman_active": false, "kinetic_energy": "B 75%, F 21%", "motion": "stretches B–F antisymmetrically"}, {"frequency_cm-1": 1080, "symmetry": "Au", "relative_intensity": null, "raman_active": false, "kinetic_energy": "B 72%, F 19%", "motion": "stretches B–F antisymmetrically"}, {"frequency_cm-1": 1119, "symmetry": "B3g", "relative_intensity": null, "raman_active": true, "kinetic_energy": "B 38%, H 33%"}, {"frequency_cm-1": 1121, "symmetry": "Ag", "relative_intensity": null, "raman_active": true, "kinetic_energy": "B 80%, F 16%", "motion": "stretches B–F antisymmetrically"}, {"frequency_cm-1": 1126, "symmetry": "B2u (∥ b)", "relative_intensity": 72, "raman_active": false, "kinetic_energy": "B 79%, F 17%", "motion": "stretches B–F antisymmetrically"}, {"frequency_cm-1": 1132, "symmetry": "B2g", "relative_intensity": null, "raman_active": true, "kinetic_energy": "H 72%, C 20%", "motion": "bends C₂H₆B₂NF₆ groups"}, {"frequency_cm-1": 1142, "symmetry": "Au", "relative_intensity": null, "raman_active": false, "kinetic_energy": "H 74%, C 19%", "motion": "bends C₂H₆B₂NF₆ groups"}, {"frequency_cm-1": 1160, "symmetry": "B1u (∥ c)", "relative_intensity": 26, "raman_active": false, "kinetic_energy": "N 36%, H 32%, B 16%"}, {"frequency_cm-1": 1167, "symmetry": "B3g", "relative_intensity": null, "raman_active": true, "kinetic_energy": "B 37%, N 31%, H 16%"}, {"frequency_cm-1": 1240, "symmetry": "B1g", "relative_intensity": null, "raman_active": true, "kinetic_energy": "H 53%, N 27%, C 18%", "motion": "bends C₂H₆B₂NF₆ groups"}, {"frequency_cm-1": 1255, "symmetry": "B3u (∥ a)", "relative_intensity": 7, "raman_active": false, "kinetic_energy": "H 52%, N 26%, C 18%", "motion": "bends C₂H₆B₂NF₆ groups"}, {"frequency_cm-1": 1256, "symmetry": "Ag", "relative_intensity": null, "raman_active": true, "kinetic_energy": "H 51%, N 25%, C 24%", "motion": "bends C₂H₆B₂NF₆ groups"}, {"frequency_cm-1": 1258, "symmetry": "B2u (∥ b)", "relative_intensity": 8, "raman_active": false, "kinetic_energy": "H 49%, N 26%, C 22%", "motion": "bends C₂H₆B₂NF₆ groups"}, {"frequency_cm-1": 1430, "symmetry": "B1u (∥ c)", "relative_intensity": 0, "raman_active": false, "kinetic_energy": "H 88%", "motion": "bends C₂H₆B₂NF₆ groups"}, {"frequency_cm-1": 1432, "symmetry": "B3g", "relative_intensity": null, "raman_active": true, "kinetic_energy": "H 88%", "motion": "bends C₂H₆B₂NF₆ groups"}, {"frequency_cm-1": 1464, "symmetry": "Ag", "relative_intensity": null, "raman_active": true, "kinetic_energy": "H 85%", "motion": "bends C₂H₆B₂NF₆ groups"}, {"frequency_cm-1": 1467, "symmetry": "B2u (∥ b)", "relative_intensity": 2, "raman_active": false, "kinetic_energy": "H 84%", "motion": "bends C₂H₆B₂NF₆ groups"}, {"frequency_cm-1": 1471, "symmetry": "Au", "relative_intensity": null, "raman_active": false, "kinetic_energy": "H 97%", "motion": "bends C₂H₆B₂NF₆ groups"}, {"frequency_cm-1": 1476, "symmetry": "B2g", "relative_intensity": null, "raman_active": true, "kinetic_energy": "H 97%", "motion": "bends C₂H₆B₂NF₆ groups"}, {"frequency_cm-1": 1479, "symmetry": "B1u (∥ c)", "relative_intensity": 1, "raman_active": false, "kinetic_energy": "H 96%", "motion": "bends C₂H₆B₂NF₆ groups"}, {"frequency_cm-1": 1484, "symmetry": "B3g", "relative_intensity": null, "raman_active": true, "kinetic_energy": "H 96%", "motion": "bends C₂H₆B₂NF₆ groups"}, {"frequency_cm-1": 1498, "symmetry": "B3u (∥ a)", "relative_intensity": 8, "raman_active": false, "kinetic_energy": "H 96%", "motion": "bends C₂H₆B₂NF₆ groups"}, {"frequency_cm-1": 1501, "symmetry": "B2u (∥ b)", "relative_intensity": 2, "raman_active": false, "kinetic_energy": "H 96%", "motion": "bends C₂H₆B₂NF₆ groups"}, {"frequency_cm-1": 1506, "symmetry": "B1g", "relative_intensity": null, "raman_active": true, "kinetic_energy": "H 95%", "motion": "bends C₂H₆B₂NF₆ groups"}, {"frequency_cm-1": 1510, "symmetry": "Ag", "relative_intensity": null, "raman_active": true, "kinetic_energy": "H 95%", "motion": "bends C₂H₆B₂NF₆ groups"}, {"frequency_cm-1": 1661, "symmetry": "Ag", "relative_intensity": null, "raman_active": true, "kinetic_energy": "H 93%", "motion": "bends H₂O groups"}, {"frequency_cm-1": 1662, "symmetry": "B2u (∥ b)", "relative_intensity": 11, "raman_active": false, "kinetic_energy": "H 93%", "motion": "bends H₂O groups"}, {"frequency_cm-1": 3055, "symmetry": "B1u (∥ c)", "relative_intensity": 0, "raman_active": false, "kinetic_energy": "H 97%", "motion": "stretches C–H symmetrically"}, {"frequency_cm-1": 3057, "symmetry": "B3g", "relative_intensity": null, "raman_active": true, "kinetic_energy": "H 97%", "motion": "stretches C–H symmetrically"}, {"frequency_cm-1": 3058, "symmetry": "B2u (∥ b)", "relative_intensity": 3, "raman_active": false, "kinetic_energy": "H 97%", "motion": "stretches C–H symmetrically"}, {"frequency_cm-1": 3061, "symmetry": "Ag", "relative_intensity": null, "raman_active": true, "kinetic_energy": "H 97%", "motion": "stretches C–H symmetrically"}, {"frequency_cm-1": 3139, "symmetry": "B2g", "relative_intensity": null, "raman_active": true, "kinetic_energy": "H 90%", "motion": "stretches C–H antisymmetrically"}, {"frequency_cm-1": 3139, "symmetry": "B1g", "relative_intensity": null, "raman_active": true, "kinetic_energy": "H 90%", "motion": "stretches C–H antisymmetrically"}, {"frequency_cm-1": 3140, "symmetry": "Au", "relative_intensity": null, "raman_active": false, "kinetic_energy": "H 90%", "motion": "stretches C–H antisymmetrically"}, {"frequency_cm-1": 3141, "symmetry": "B3u (∥ a)", "relative_intensity": 0, "raman_active": false, "kinetic_energy": "H 90%", "motion": "stretches C–H antisymmetrically"}, {"frequency_cm-1": 3177, "symmetry": "B2u (∥ b)", "relative_intensity": 0, "raman_active": false, "kinetic_energy": "H 91%", "motion": "stretches C–H antisymmetrically"}, {"frequency_cm-1": 3178, "symmetry": "B1u (∥ c)", "relative_intensity": 0, "raman_active": false, "kinetic_energy": "H 91%", "motion": "stretches C–H antisymmetrically"}, {"frequency_cm-1": 3178, "symmetry": "Ag", "relative_intensity": null, "raman_active": true, "kinetic_energy": "H 91%", "motion": "stretches C–H antisymmetrically"}, {"frequency_cm-1": 3178, "symmetry": "B3g", "relative_intensity": null, "raman_active": true, "kinetic_energy": "H 91%", "motion": "stretches C–H antisymmetrically"}, {"frequency_cm-1": 3660, "symmetry": "B2u (∥ b)", "relative_intensity": 38, "raman_active": false, "kinetic_energy": "H 96%", "motion": "stretches O–H symmetrically"}, {"frequency_cm-1": 3662, "symmetry": "Ag", "relative_intensity": null, "raman_active": true, "kinetic_energy": "H 96%", "motion": "stretches O–H symmetrically"}, {"frequency_cm-1": 3708, "symmetry": "B3u (∥ a)", "relative_intensity": 99, "raman_active": false, "kinetic_energy": "H 93%", "motion": "stretches O–H antisymmetrically"}, {"frequency_cm-1": 3711, "symmetry": "B1g", "relative_intensity": null, "raman_active": true, "kinetic_energy": "H 93%", "motion": "stretches O–H antisymmetrically"}]}, "structure": {"cell": {"a": 8.963, "b": 11.374, "c": 7.402}, "sites": [["Li", "4a", 0, 0, 0], ["B", "8g", 0.1478, 0.1831, 0.25], ["C", "8f", 0, 0.3382, 0.087], ["O", "4c", 0, 0.9167, 0.25], ["N", "4c", 0, 0.2607, 0.25], ["H", "8f", 0, 0.2845, 0.5342], ["H", "8g", 0.0859, 0.8648, 0.25], ["H", "16h", 0.0998, 0.3928, 0.0886], ["F", "8g", 0.2286, 0.7571, 0.25], ["F", "16h", 0.1508, 0.1126, 0.0953]], "relaxed_in": "r²SCAN+rVV10", "starting_structure": "a measured one from the Crystallography Open Database"}, "ground_state": {"method": "r²SCAN+rVV10", "program": "dft", "energy_above_hull_meV_per_atom": 86, "magnetic_order": "none"}, "notes_on_the_results": {"notes": ["The second strongest line, at 3708 cm⁻¹, is 99% as strong as the strongest, so a small error could make them change places.", "The Born charges, as means over directions and each element's atoms, are 1.10 for Li, 2.15 for B, 0.25 for C, −0.89 for O, −0.94 for N, 0.16 for H and −0.90 for F. A line's dipole needn't follow from the mean Born charges, since their principal values run from −0.08 to 0.80 for H and from −1.59 to −0.56 for F."]}, "run_times": {"this_property": ["r²SCAN+rVV10 finite-difference Γ-point phonons with their ground state (42 atoms, 36 k-points): 4.5 min on 16 vCPUs (Intel Xeon).", "r²SCAN DFPT permittivity and Born charges with their ground state (42 atoms, 36 k-points, further k-points of its own for the field's response): 14 s on 16 vCPUs (AMD EPYC).", "Together these used 75 vCPU-minutes."]}}